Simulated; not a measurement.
{"formula": "Ti3O", "space_group": "P312", "property": "surface energy and work function", "of": {"face": "(0 0 0 1)", "termination": "half a plane of O, with 3 Ti at 1.26 Å beneath it as cut"}, "method": {"name": "r²SCAN on a slab", "program": "dft", "known_error": "In our r²SCAN tests, work functions were 0.2 eV too low on average and up to 0.7 (37 faces of 16 crystals), and five elements' mean surface energies within 21% of measurement; compounds' are untested."}, "notes": ["The surface stress is rough: in our test on one face of a metal, it went from 0.8 to 1.9 N/m with the mesh and the thickness.", "The cut leaves half of one plane on each side, and a face that ends in a whole plane can have very different values.", "The cut breaks 39.5 Ti–Ti (3.00 to 3.06 Å) and 26.3 Ti–O (2.11 Å) bonds per nm², for the two new faces together.", "The slab is bare and stoichiometric. A learned potential (PET-OMat) chose its cut and starting positions, from which r²SCAN relaxed it. A reconstruction may have been missed, and no other thickness was tried.", "The remaining notes are on the crystal's structure and ground state.", "A real form can lie above another if it is made at high pressure or temperature. DFT can also misrank two forms, as r²SCAN puts rutile above anatase, and hcp Co above bcc."], "caution": "The crystal's structure or ground state is in some doubt; see the notes after the results.", "structure": {"cell": {"a": 5.131, "c": 14.221}, "sites": [["Ti", "6l", 0.0066, 0.3339, 0.9117], ["Ti", "6l", 0.3334, 0.0052, 0.5787], ["Ti", "6l", 0.3338, 0.0062, 0.2447], ["O", "1a", 0, 0, 0], ["O", "1c", "1/3", "2/3", 0], ["O", "2g", 0, 0, 0.3332], ["O", "2i", "2/3", "1/3", 0.3331]], "relaxed_in": "r²SCAN", "starting_structure": "a calculated one from the Materials Project", "slab": {"atoms": 48, "thickness_A": 14.2, "surface_cell": {"a": 5.13, "b": 8.89, "gamma": 90.0}}}, "values": {"surface_energy_J_per_m2": 1.97, "work_function_eV": 4.24, "tensile_surface_stress_averaged_over_directions_N_per_m": 0.6, "outer_atoms_move_out_from_slab_middle_A": {"O": -0.26}}, "ground_state": {"method": "r²SCAN", "program": "dft", "energy_above_hull_meV_per_atom": 10, "magnetic_order": "none"}, "notes_on_the_results": {"notes": ["Another cut of this face gives 2.04 J/m², as the mean of its two sides.", "Another cut of this face gives 1.95 J/m², as the mean of its two sides.", "The remaining notes are on the crystal's structure and ground state.", "The crystal lies 10 meV per atom above another structure of this formula, one from our own calculations in space group Cmmm."]}, "run_times": {"this_property": ["The learned potential PET-OMat, first guess at the structure, which DFT may not use (24 atoms): 8 s on 4 vCPUs (AMD EPYC).", "The learned potential PET-OMat, screening and relaxations of candidate slabs, 4 runs: from 47 s (at most 112 atoms, 1 face) to 3.0 min (at most 190 atoms, 8 faces) on 16 vCPUs, summing to 7.7 min.", "r²SCAN relaxation in a fixed cell, 6 runs (cell with vacuum): from 28 s (24 atoms, 64 k-points, 4 steps) to 9.6 min (120 atoms, 15 k-points, 5 steps) on 16 vCPUs, summing to 21 min.", "r²SCAN single point, 10 runs: from 28 s (24 atoms, 121 k-points, cell with vacuum) to 8.0 min (120 atoms, 28 k-points, cell with vacuum) on 16 vCPUs (AMD EPYC), summing to 27 min.", "Together these used 15 vCPU-hours.", "These runs were for 6 cuts of its faces together."]}}